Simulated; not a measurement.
{"formula": "BaMn2(PO4)2", "space_group": "R-3", "property": "dielectric response", "method": {"name": "r²SCAN+U (U = 1.7 eV on Mn) finite displacements for the vibrations and the Born charges, by forces and Berry phases, and HSE06 perturbation theory for the electronic permittivity, at 0 K, in its magnetic order", "program": "dft", "known_error": "In our tests of this method on magnetic insulators in which HSE06 gave a value, most of them with a U, the electronic permittivity was typically 5% from the measured one (12 crystals, whose mean errors reached 10%), and the static one typically 7% (15, many measured at room temperature, whose mean errors reached 21%)."}, "notes": ["Perturbation theory here doesn't take r²SCAN with spin, so the electronic permittivity is HSE06's, on the same structure.", "The indices and the reflectance, at normal incidence, hold well below the gap and above the vibrations, and the polarisability is by Clausius and Mossotti's relation. A single permittivity is a mean over directions, and the single index and the reflectance follow from the mean electronic permittivity. The principal indices are listed lowest first, and the birefringence is their spread.", "Tensors have x along a and y in the plane of a and b, and a Born tensor is that of the atom at its site's listed position, with a row for each direction of the field. An element's sites are numbered in the structure's order.", "The listed frequencies are harmonic, at Γ and transverse, with each degenerate set given once. Stability away from Γ wasn't calculated.", "The remaining notes are on the crystal's structure and ground state.", "In our tests on oxides of divalent Mn or Ni, the gap in r²SCAN with a U was mostly too narrow, by up to 1.8 eV.", "r²SCAN+U can choose the wrong magnetic order, or give one to a crystal that really has none."], "values": {"static_permittivity": 10.5, "electronic_permittivity": 3.01, "ionic_permittivity": 7.44, "refractive_index": 1.74, "principal_refractive_indices": [1.713, 1.747, 1.747], "birefringence": 0.034, "reflectance_below_the_gap": 0.072, "electronic_polarisability_Å3_per_formula_unit": 15.8, "static_permittivity_tensor": [[10.5, 0, 0], [0, 10.5, 0], [0, 0, 10.4]], "electronic_permittivity_tensor": [[3.05, 0, 0], [0, 3.05, 0], [0, 0, 2.94]], "born_charges_e": [{"site": "Ba", "mean": 2.77, "tensor": [[2.74, -0.01, 0], [0.01, 2.74, 0], [0, 0, 2.81]]}, {"site": "Mn", "mean": 2.42, "tensor": [[2.55, 0.03, 0], [-0.03, 2.55, 0], [0, 0, 2.15]]}, {"site": "P", "mean": 3.5, "tensor": [[3.5, -0.02, 0], [0.02, 3.5, 0], [0, 0, 3.5]]}, {"site": "O1", "mean": -1.71, "tensor": [[-1.45, 0.01, 0], [-0.01, -1.45, 0], [0, 0, -2.23]]}, {"site": "O2", "mean": -1.86, "tensor": [[-1.68, 0.41, -0.35], [0.42, -2.3, 0.52], [-0.35, 0.44, -1.61]]}], "infrared_active_frequencies_cm-1": [83, 101, 172, 222, 275, 365, 442, 506, 575, 919, 938, 1097], "permittivity_that_each_adds": [1.42, 1.75, 0.53, 2.36, 0.43, 0.01, 0.02, 0.13, 0.17, 0.04, 0.45, 0.12], "other_optical_frequencies_cm-1": [118, 167, 184, 246, 251, 319, 415, 558, 582, 940, 940, 1170], "highest_polar_longitudinal_frequency_cm-1": 1175}, "structure": {"cell": {"a": 4.981, "c": 22.998}, "sites": [["Ba", "3a", 0, 0, 0], ["Mn", "6c", 0, 0, 0.1739], ["P", "6c", 0, 0, 0.4222], ["O", "6c", 0, 0, 0.3565], ["O", "18f", 0.0207, 0.3045, 0.555]], "relaxed_in": "r²SCAN+U (U = 1.7 eV on Mn)", "starting_structure": "a calculated one, made by putting other elements into a structure from the Materials Project or the Crystallography Open Database and relaxing it with the learned potential PET-OMat"}, "ground_state": {"method": "r²SCAN+U", "program": "dft", "energy_above_hull_meV_per_atom": 0, "magnetic_order": "antiferromagnetic"}, "notes_on_the_results": {"notes": ["Of the 7.44 that the ions add to the mean permittivity, 2.36 comes from the vibration at 222 cm⁻¹ (kinetic energy 53% Mn and 38% O), 1.75 from that at 101 cm⁻¹ (67% Ba and 21% O) and 1.42 from that at 83 cm⁻¹ (67% Ba, 17% Mn and 12% O). The polar vibrations' mean frequency, weighted by what each adds and taken over inverse squares, is 128 cm⁻¹.", "The lowest optical vibration's kinetic energy is 67% Ba, 17% Mn and 12% O, and the highest one's 56% O and 44% P.", "The structure's symmetry forbids piezoelectricity.", "For comparison, the crystal was relaxed again and calculated wholly in PBEsol, with a U of 3.9 eV on Mn. Its volume there is 1.0% smaller. Its gap on the k-mesh is then 4.23 eV. That gives a mean electronic permittivity of 3.32 and a static one of 11.9, with the lowest vibration at 77 cm⁻¹. That relaxation, and any run in PBEsol with phonons or Berry phases, count in this record's times, but not in its values."]}, "run_times": {"this_property": ["r²SCAN+U finite-difference Γ-point phonons with their ground state (13 atoms, 64 k-points, spin-polarised): 1.9 min on 16 vCPUs (AMD EPYC).", "r²SCAN+U single point with Berry-phase polarisation (13 atoms, 5×5×5 k-mesh, spin-polarised): 20 s on 4 vCPUs (AMD EPYC).", "r²SCAN+U single point with Berry-phase polarisation, 13 runs (13 atoms, 5×5×5 k-mesh, spin-polarised): 14 to 19 s each on 16 vCPUs (AMD EPYC), summing to 3.5 min.", "HSE06 single point (13 atoms, 25 k-points, spin-polarised): 16 s on 16 vCPUs (AMD EPYC).", "HSE06 DFPT permittivity and Born charges with their ground state (13 atoms, 25 k-points, further k-points of its own for the field's response, spin-polarised): 2.4 min on 16 vCPUs (AMD EPYC).", "PBEsol+U single point, 2 runs (13 atoms, spin-polarised): 12 s (64 k-points) and 34 s (256 k-points) on 4 vCPUs (AMD EPYC).", "PBEsol+U relaxation (13 atoms, 64 k-points, spin-polarised, 6 steps): 20 s on 4 vCPUs (AMD EPYC).", "PBEsol+U single point with band energies (13 atoms, 256 k-points, bands at 79 k-points, spin-polarised): 17 s on 16 vCPUs (AMD EPYC).", "PBEsol+U single point with band energies (13 atoms, 256 k-points, bands at 22 k-points, spin-polarised): 42 s on 4 vCPUs (AMD EPYC).", "PBEsol+U DFPT Γ-point phonons, permittivity and Born charges with their ground state (13 atoms, 64 k-points, further k-points of its own for the field's response, spin-polarised): 49 s on 16 vCPUs (AMD EPYC).", "Together these used 2.6 vCPU-hours."]}}